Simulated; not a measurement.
{"formula": "RbRhIO6", "space_group": "P312", "property": "magnetic ground state among collinear orders", "method": {"name": "r²SCAN", "program": "dft", "known_error": "On insulators without a U in our tests, it told rightly whether a magnet has a net moment or is an antiferromagnet in 124 of 135, missed measured ordered moments by 0.4 μB on average, and gave an order to 9 of 22 that really have none. Its competing phases and elements may have used any of our builds. Put on one zero, their energies agreed within 0.13 meV per atom in nine of ten, but about one magnetic run in fifty ended in another state."}, "notes": ["The moments are spins alone, and a site's is that within a sphere whose radius is about 0.4 of its atom's shortest bond. That holds only a third to three quarters of a 4d or 5d ion's spin.", "The values with spin–orbit coupling rest on a further run, with no atom moved and the spins started along c. All the others leave it out.", "The magnetic orders were compared without spin–orbit coupling, which is strong on Rh, and can change which is lowest."], "caution": "Some of these results are doubtful; see the notes after them.", "structure": {"cell": {"a": 5.174, "c": 6.39}, "sites": [["Rb", "1a", 0, 0, 0], ["Rh", "1d", "1/3", "2/3", 0.5], ["I", "1f", "2/3", "1/3", 0.5], ["O", "6l", 0.3831, 0.0116, 0.6689]], "relaxed_in": "r²SCAN", "starting_structure": "a calculated one from the Open Quantum Materials Database"}, "values": {"magnetic_order": "ferromagnetic", "kind_of_order_is_decided_in_this_method": false, "net_moment_μB_per_formula_unit": 1.0, "magnetisation_T": 0.079, "site_moments_μB": {"Rh": 0.49, "O": [0.14, 0.03, 0.0]}, "with_spin_orbit": {"sizes_of_spin_moments_μB": {"Rh": 0.49}, "net_spin_moment_μB_per_formula_unit": 1.0}, "without_it_on_the_same_k_points": {"sizes_of_spin_moments_μB": {"Rh": 0.49}, "net_spin_moment_μB_per_formula_unit": 1.0}, "list_of_orders_from_another_structure_or_filling": [{"order": "spins opposed in none of the Rh–Rh pairs at 5.14 Å and all at 6.39 Å", "energy_meV_per_magnetic_atom": 0.0}, {"order": "parallel spins", "energy_meV_per_magnetic_atom": 0}, {"order": "spins opposed in half of the Rh–Rh pairs at 5.14 Å and none at 6.39 Å", "energy_meV_per_magnetic_atom": 1.6}, {"order": "spins opposed in all of the Rh–Rh pairs at 5.14 Å and all at 6.39 Å", "energy_meV_per_magnetic_atom": 5.1}]}, "ground_state": {"method": "r²SCAN", "program": "dft", "energy_above_hull_meV_per_atom": 52}, "notes_on_the_results": {"notes": ["By their coarse meshes of k-points, the list's energies can be several meV off.", "The runs in the list of orders had another structure, spin state or filling of the orbitals than the ground state, so their energies don't measure the coupling of its spins.", "The magnetic order is undecided, since the lowest states are too close to rank with confidence. One of them has opposed spins and no net moment, and the values are for another.", "This is the lowest state found from 13 collinear starts. The list's distances and energies, per Rh, are from rougher runs with fewer k-points, on one structure close to the final one. With the two compared states relaxed and with the full k-points, the best other state lies within 0.1 meV per Rh of it. In the rougher runs, an opposed order at +1.6 meV per Rh has a gap in r²SCAN that is 0.16 eV wider than parallel spins'. The list leaves out further states, from +5.2 up.", "Parallel spins gain 82 meV per Rh on leaving the crystal's symmetry, under which the electrons share a degenerate level's orbitals equally. That comes from filling some of those orbitals rather than others, together with the distortion, and mostly from the filling if the atoms hardly move.", "A distortion to a lower symmetry strains the crystal by up to 1.7% and shifts atoms by up to 0.06 Å, which is averaged out in the structure that is given. Before that averaging, Rh has 6 O (2 at 1.93, 2 at 2.01 and 2 at 2.02 Å).", "Without a U, the gap in r²SCAN of a compound with moments on an open d shell can be several times too narrow."]}}